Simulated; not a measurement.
{"formula": "NiRhO4", "space_group": "P2/m", "property": "plasma frequency and Fermi velocity", "method": {"name": "r²SCAN+U (U = 2.4 eV on Ni)", "program": "The DFT code and BoltzTraP2 26.3.1", "known_error": "In our tests on 28 metals, its plasma frequencies missed the measured ones by 13% in the median and were mostly too high, most of all in the magnets Fe and FeSn, at 1.7 and 2.6 times the measured."}, "notes": ["BoltzTraP2 interpolated the bands from 944 irreducible k-points. The sums over the Fermi surface are at 300 K, without spin–orbit coupling. The plasma frequency is Drude's, unscreened. All electrons are taken to have one mean free path λ, which isn't calculated. Correlations that make electrons heavier are left out.", "These figures depend on the U, and this method can leave a real Mott insulator metallic.", "These are the figures of the magnetic order that is given, and can change much with that order.", "The remaining notes are on the crystal's structure and ground state.", "r²SCAN+U can choose the wrong magnetic order, or give one to a crystal that really has none."], "caution": "The crystal's structure or ground state is in some doubt; see the notes after the results.", "values": {"plasma_frequency_eV": 3.06, "rms_fermi_velocity_1e5_m_per_s": 2.8, "resistivity_times_mean_free_path_1e-16_ohm_m2": 16.2, "lowest_plasma_frequency_eV": 2.26, "highest_plasma_frequency_eV": 3.43, "resistivity_times_mean_free_path_along_best_axis_1e-16_ohm_m2": 13.4, "resistivity_times_mean_free_path_along_worst_axis_1e-16_ohm_m2": 24.8, "spin_polarisation_of_current_percent": -37}, "structure": {"cell": {"a": 4.331, "b": 3.024, "c": 4.473, "beta": 90.46}, "sites": [["Ni", "1a", 0, 0, 0], ["Rh", "1h", 0.5, 0.5, 0.5], ["O", "2m", 0.2788, 0, 0.6755], ["O", "2n", 0.2169, 0.5, 0.176]], "relaxed_in": "r²SCAN+U (U = 2.4 eV on Ni)", "starting_structure": "a calculated one from the Open Quantum Materials Database"}, "ground_state": {"method": "r²SCAN+U", "program": "dft", "energy_above_hull_meV_per_atom": 91, "magnetic_order": "ferrimagnetic"}, "notes_on_the_results": {"notes": ["The plasma frequency is 3.43 eV along b, 3.35 at 7° from [101] and 2.26 at 6° from [10−1], with a root mean square of 3.06.", "The resistivity times λ is 13.4 × 10⁻¹⁶ Ω m² along b, 14.2 at 13° from [101] and 24.8 at 12° from [10−1], with a harmonic mean of 16.2.", "The mean plasma frequency is 1.72 eV for the majority spin and 2.53 eV for the minority spin, which add in squares. In these sums the two spins have 0.24 and 0.20 states per eV and atom, with root-mean-square velocities of 2.13 and 3.42 × 10⁵ m/s. With one relaxation time, the current's spin polarisation is 37%, in favour of the minority spin.", "The remaining notes are on the crystal's structure and ground state.", "The crystal comes out as a metal with its U, which suits insulators: a U favours moments, and an order of charges or orbitals that would open a gap can be missed.", "The ground state leaves out spin–orbit coupling, which is strong on Rh, and can change or remove the moments, and with them the order and any gap."]}, "run_times": {"this_property": ["r²SCAN+U single point with band energies, 3 runs (6 atoms, 1,408 k-points, spin-polarised): from 16 s (bands at 342 k-points) to 26 s (bands at 944 k-points) on 16 vCPUs (Intel Xeon), summing to 65 s.", "BoltzTraP2, band interpolation and Boltzmann transport, 2 runs (6 atoms): 6 s (6 bands, 342 irreducible k-points) and 7 s (7 bands, 944 irreducible k-points) on 4 vCPUs (AMD EPYC).", "Together these used 18 vCPU-minutes."]}}